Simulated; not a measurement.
{"formula": "ThTa2O7", "space_group": "C2/m", "property": "band gap under pressure", "method": {"name": "r²SCAN, from cells of slightly less and more volume with the shape and atoms relaxed, at 0 K", "program": "dft", "known_error": "In our tests of r²SCAN on nine mostly stiff crystals without moments, the gap's dE/d ln V was on average 1.0 eV from the measured one and its dE/dP 7 meV per GPa, though a soft crystal's error per GPa can be many times that."}, "notes": ["The slopes leave out spin–orbit coupling, which can change them.", "The remaining notes are on the crystal's structure and ground state.", "In a wide-gap oxide of Ti, V, Nb, Ta, Mo or W, the gap in r²SCAN is typically 0 to 15% below the measured edge of absorption, by our tests."], "structure": {"cell": {"a": 15.49, "b": 3.887, "c": 8.354, "beta": 96.01}, "sites": [["Th", "4i", 0.1877, 0, 0.1671], ["Ta", "4i", 0.3918, 0, 0.5198], ["Ta", "4i", 0.4289, 0, 0.1334], ["O", "4i", 0.0855, 0, 0.8891], ["O", "4i", 0.1069, 0, 0.4347], ["O", "4i", 0.3032, 0, 0.6651], ["O", "4i", 0.3051, 0, 0.0027], ["O", "4i", 0.3326, 0, 0.3073], ["O", "4i", 0.4435, 0, 0.8916], ["O", "4i", 0.4875, 0, 0.3587]], "relaxed_in": "r²SCAN", "starting_structure": "a calculated one from the Materials Project"}, "values": {"gap_slope_with_pressure_meV_per_GPa": 10.0, "gap_slope_with_log_volume_eV": -1.83, "least_direct_gap_slope_with_log_volume_eV": -1.85, "hydrostatic_bulk_modulus_GPa": 182}, "ground_state": {"method": "r²SCAN", "program": "dft", "energy_above_hull_meV_per_atom": 0, "band_gap_eV": 3.22, "band_gap_with_spin_orbit_eV": 3.21, "magnetic_order": "none"}, "notes_on_the_results": {"notes": ["With 2% less and more volume (steps of 0.02 in ln V), and the shape and atoms relaxed, the pressure changes by +3.82 and −3.48 GPa, which is a bulk modulus of 182 GPa. Each 1% of volume changes a by 0.52%, b by 0.21% and c by 0.25%, and the angles too.", "The r²SCAN gap changes by +38 meV when squeezed and by −35 meV when stretched, so dE/d ln V is −1.83 eV and dE/dP is 10.0 meV per GPa.", "The least direct gap changes by +39 meV when squeezed and by −35 meV when stretched, so its dE/d ln V is −1.85 eV and its dE/dP is 10.1 meV per GPa."]}, "run_times": {"this_property": ["r²SCAN relaxation in a fixed cell, 9 runs (20 atoms, 160 k-points): from 20 s (4 steps) to 37 s (7 steps) on 16 vCPUs (AMD EPYC), summing to 4.2 min.", "r²SCAN single point with band energies, 3 runs (20 atoms, 48 k-points, bands at 29 k-points): 8 to 10 s each on 16 vCPUs (AMD EPYC), summing to 27 s.", "Together these used 74 vCPU-minutes."]}}